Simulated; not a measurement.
{"what": "the Al 2p and O 1s XPS lines at a defect", "defect": "a vacancy of O", "place": "3.7 Å into the amorphous Al₂O₃ from interface 1, amorphous Al₂O₃ under amorphous SiO₂", "stack": "amorphous Al₂O₃ on amorphous SiO₂", "series": ["XPS lines: the O vacancy in a stack of amorphous Al₂O₃ on amorphous SiO₂, by its depth at interface 1, amorphous Al₂O₃ under amorphous SiO₂"], "model": "The clean cell has 235 atoms and is 11.0 × 11.0 Å in the plane. It repeats 11 Å of amorphous Al₂O₃ and 13 Å of amorphous SiO₂, with no vacuum. The periodic stack has 11 Å of amorphous Al₂O₃ and 13 Å of amorphous SiO₂, with two abrupt interfaces and no hydrogen. Both glasses were melted and quenched together, with walls to keep their cations from mixing, on the learned potential NEP89, and then annealed on the learned potential PET-MAD, while a restraint kept the layers from polarising along the normal. This one was chosen from 8 that r²SCAN relaxed, by their energies, gaps, built-in fields and odd coordinations. r²SCAN aged it by keeping whichever of 140 local disturbances lowered it, and relaxed its atoms and its period at a fixed area. It is one model of many possible local structures.", "method": "XPS binding energies by ΔSCF in VASP 6.6.1, with plane waves to 420 eV and PAW potentials, in the screened hybrid HSE06, the meta-GGA r²SCAN and the GGA PBEsol, each self-consistent. A binding energy is the total energy with one core electron taken from one atom, less the ground state's, with the atoms held. The valence electrons relax about the hole. The hole is spherical and has no spin, and the other core electrons are frozen, so there are no multiplets, spin–orbit splittings, satellites or widths. The structures were relaxed beforehand in our DFT code's HSE06. The runs have the one k-point (¼, ¼, ¼). The electron leaves the cell, and the hole's periodic images are removed by this study's own solution of Komsa and Pasquarello's model, with the layers' calculated optical permittivities. That leaves a lone hole at its nearest interface, with the thick layer on each side going on for ever, and with any layer of under 8.5 Å between them as it is. No layer has free carriers. The defect has the lowest form that a search found near its site, from starts that were built by rule or proposed by learned potentials. It's named as it was built, and its bonds show what it became. Only a few of the added and near atoms have a hole. Most near ones were picked for a bond to an added atom or for the largest change of their potential in our DFT code, so they aren't typical. Each charge has the spin that a search for lower electronic states found in our DFT code, and keeps it with the hole. Of the charges that stayed at the defect, those given are up to three that HSE06 has lowest as the Fermi level crosses the gap of amorphous Al₂O₃, with the one at its top, and the neutral one of a bare O vacancy. None under −4 was tried, and those over +4 only for some impurities and added protons. The defect's own images are removed by that model too, with static permittivities, and its cell is lined up with the clean stack at the far atoms. The PAW files are Al_GW, O and Si_GW. VASP's warning from BRMIX comes once, as a charged cell's run starts from neutral atoms' densities, and is harmless there. Where mixing didn't settle, a run went on by direct minimisation, and any error from FEXCP is that first try's.", "known_errors": "Against measurements, this study's HSE06 values (r²SCAN's at metals) were off on average by 0.32 eV (28.4%) in 55 shifts of atoms at interfaces or defects (with the right sign in 50 of the 51 of 0.3 eV or more), 0.33 eV (12.1%) in 16 shifts between layers (with the right sign in 16 of the 16 of 0.3 eV or more) and 0.42 eV (42% of a typical shift of 1 eV) in 38 lines counted from another element's or from a metal's Fermi level. Our marks are 25% with nine right signs in ten for each of the first two groups, and 0.5 eV for the third. By those, the first misses. Without GeO₂'s values, whose miss led us to change Ge's PAW file, the first group was 0.29 eV (26.6%) off, and the first misses. 49 more measured values have no calculated one. A measured peak's assignment to a bonding is itself often inferred, and some were measured on another shell, as Ga's and Ge's 3d. Of the shifts in the first two groups, O's 12 were 0.50 eV (32.1%) off. As a test of the frozen core, HSE06's shifts between gas molecules were set against all-electron ΔSCF in PySCF: Al 2p was, on average over 2 shifts, 0.15 eV (12%) off; O 1s was, on average over 15 shifts, 0.02 eV (1%) off. In r²SCAN, a cell of twice the area moved six shifts in three clean stacks by up to 0.04 eV (4% of a shift of 1 eV), and a 4 × 4 mesh of k-points by up to 0.01. A shift between two layers includes this model's interface dipole. Its error can only be judged from the band offsets, which have the functional's own error too. Over this study's defects the size checks average 0.02, 0.03 and 0.07 eV at charges 0, ±1 and ±2 (about 9, 3 and 6% of the initial-state changes), though far-reaching forms have none. At ±3 and ±4, where few have one, the correction for the defect's images averages 0.4 eV (25%). No higher charge has one, so those are the least sure. ", "notes": ["With the defect in charge +2, 14 bonds beyond the defect's own atoms have formed or broken, so the changes include a rearrangement of the stack."], "conventions": "A shift is positive where the binding energy is higher, and counts from a layer's mean line in the clean stack: Al 2p and O 1s from that of the amorphous Al₂O₃. A mean line is that of the layer's regular inner atoms, with their mean initial state and the mean screening of up to three of them. A shift's initial-state part is that of the core's Kohn–Sham level in the ground state, and its final-state part is the rest, which comes from how the hole is screened. Each binding energy is calculated as a difference from the same line in a gas, and put on an absolute scale by the measured Al 2p at 79.33 eV in Al(C₅H₇O₂)₃ (as given in Schaaf, Lawrence Berkeley Laboratory preprint LBL-4176, 1975, on an old scale that is probably about 0.2 eV low) and O 1s at 539.9 eV in H₂O (as given in Huang, J. Chem. Theory Comput., 20, 7990, 2024). A shift uses no measured value. The valence edge of amorphous Al₂O₃ is its bulk's, at the layer's middle in the clean stack, in each functional's own bands, and a crystal's includes spin–orbit coupling. Its distance from this cell's last filled level is our DFT code's, with r²SCAN's for PBEsol. A measurement from the Fermi level is higher by that level's height over the edge. An IAO charge is an atom's charge in our DFT code's intrinsic atomic orbitals, in HSE06, without the hole. Atoms keep their numbers in the clean stack. A depth counts from the plane that divides two layers, which an interface's own atoms can lie on either side of. Interface 1 is amorphous Al₂O₃ under amorphous SiO₂. Interface 2 is amorphous Al₂O₃ over amorphous SiO₂. Added atoms follow the last. A change is an atom's binding energy with the defect, less its own in the clean stack. Places in Å count from the defect's centre, with z across the layers. A size check is what a cell of twice the area, relaxed again, would add to a line's initial-state part, going by the potential at that atom in our DFT code's HSE06. The values don't include it.", "mean_lines_of_the_clean_stack": [{"line": "Al 2p", "layer": "amorphous Al₂O₃", "inner_atoms": 24, "of_which_a_hole_counts_in_the_mean": 3, "shift_eV": "the zero", "Al 2p binding energy from the valence edge of amorphous Al₂O₃, eV": {"HSE06": 72.06, "r²SCAN": 72.88, "PBEsol": 73.17}, "standard_deviation_of_their_initial_state_shifts_in_PBEsol_eV": 0.43, "slope_of_the_layer's_initial_state_shifts_along_z_in_PBEsol_eV_per_nm": -0.09, "part of the line that is screening by the other layers, in the continuum model, eV": 0.03}, {"line": "O 1s", "layer": "amorphous Al₂O₃", "inner_atoms": 36, "of_which_a_hole_counts_in_the_mean": 3, "shift_eV": "the zero", "O 1s binding energy from the valence edge of amorphous Al₂O₃, eV": {"HSE06": 528.57, "r²SCAN": 529.46, "PBEsol": 529.8}, "standard_deviation_of_their_initial_state_shifts_in_PBEsol_eV": 0.51, "slope_of_the_layer's_initial_state_shifts_along_z_in_PBEsol_eV_per_nm": -0.09, "part of the line that is screening by the other layers, in the continuum model, eV": 0.03}, {"line": "O 1s", "layer": "amorphous SiO₂", "inner_atoms": 33, "of_which_a_hole_counts_in_the_mean": 3, "shift_eV": {"HSE06": 0.68, "r²SCAN": 0.68, "PBEsol": 0.68}, "O 1s binding energy from the valence edge of amorphous Al₂O₃, eV": {"HSE06": 529.25, "r²SCAN": 530.14, "PBEsol": 530.48}, "standard_deviation_of_their_initial_state_shifts_in_PBEsol_eV": 0.16, "slope_of_the_layer's_initial_state_shifts_along_z_in_PBEsol_eV_per_nm": -0.02, "part of the line that is screening by the other layers, in the continuum model, eV": -0.04}], "the_same_atoms_in_the_clean_stack": [{"atom": "Al19", "place": "4.4 Å into the amorphous Al₂O₃ from interface 1", "bonds_angstrom": {"O177": 1.721, "O179": 1.727, "O92": 1.727, "O112": 1.792}, "iao_charge": 1.34, "Al 2p shift, eV": {"HSE06": -0.85, "r²SCAN": -0.84, "PBEsol": -0.79}, "parts_of_PBEsol's_shift_eV": {"initial_state": -0.79, "final_state": 0.0}}, {"atom": "O106", "place": "5.3 Å into the amorphous Al₂O₃ from interface 1", "bonds_angstrom": {"Al34": 1.737, "Al15": 1.762, "Al18": 1.858}, "bond_angles_degrees": [102, 117, 140], "iao_charge": -0.9, "O 1s shift, eV": {"HSE06": -0.16, "r²SCAN": -0.16}, "parts_of_PBEsol's_shift_eV": {"initial_state": -0.19, "final_state": 0.04}}, {"atom": "O125", "place": "3.1 Å into the amorphous Al₂O₃ from interface 1", "bonds_angstrom": {"Al32": 1.773, "Al9": 1.874, "Al8": 1.877}, "bond_angles_degrees": [106, 107, 111], "iao_charge": -0.89, "O 1s shift, eV": {"HSE06": -0.42, "r²SCAN": -0.42, "PBEsol": -0.41}, "parts_of_PBEsol's_shift_eV": {"initial_state": -0.27, "final_state": -0.14}}, {"atom": "O205", "place": "4.7 Å into the amorphous Al₂O₃ from interface 1", "bonds_angstrom": {"Al7": 1.844, "Al47": 1.862, "Al9": 1.875}, "bond_angles_degrees": [93, 129, 131], "iao_charge": -0.88, "O 1s shift, eV": {"HSE06": -0.43, "r²SCAN": -0.44, "PBEsol": -0.4}, "parts_of_PBEsol's_shift_eV": {"initial_state": -0.23, "final_state": -0.17}}], "with_the_defect": [{"charge": "+2", "net_spin_moment_mu_B": 0, "Fermi levels at which our DFT code's HSE06 has it lowest of the charges that stayed at the defect, in eV over the valence edge of amorphous Al₂O₃ where that layer comes nearest, in a gap of 5.44 eV": [0.0, 3.46], "place": "3.7 Å into the amorphous Al₂O₃ from interface 1", "new_bonds_angstrom": {"Al12–O68": 2.24, "Al15–O217": 1.83, "Al18–O172": 1.85, "Al19–O106": 1.89, "Al19–O188": 1.87, "Al27–O67": 2.2, "Al29–O92": 2.11, "Al30–O72": 2.15, "Al32–O177": 1.78, "Al36–O96": 2.18, "Al41–O92": 2.14, "O84–Si163": 1.98}, "broken_bonds_angstrom": {"Al8–O116": 2.79, "Al18–O177": 3.47, "Al20–O175": 3.21, "Al21–O172": 3.02, "Al49–O188": 2.8}, "atoms_with_a_hole": [{"atom": "Al19", "which": "2.5 Å from the defect's centre", "place": "4.8 Å into the amorphous Al₂O₃ from interface 1", "bonds_angstrom": {"O177": 1.741, "O112": 1.865, "O188": 1.869, "O106": 1.886, "O92": 1.899}, "iao_charge": 1.33, "Al 2p shift, eV": {"HSE06": 0.95, "r²SCAN": 0.94, "PBEsol": 0.87}, "parts_of_PBEsol's_shift_eV": {"initial_state": 0.95, "final_state": -0.08}, "change_eV": {"HSE06": 1.8, "r²SCAN": 1.78, "PBEsol": 1.65}, "parts_of_PBEsol's_change_eV": {"initial_state": 1.74, "final_state": -0.09}}, {"atom": "O106", "which": "4.3 Å from the defect's centre", "place": "5.4 Å into the amorphous Al₂O₃ from interface 1", "bonds_angstrom": {"Al34": 1.824, "Al19": 1.886, "Al18": 1.889, "Al15": 2.039}, "iao_charge": -0.86, "O 1s shift, eV": {"HSE06": 1.23, "r²SCAN": 1.22, "PBEsol": 1.18}, "parts_of_PBEsol's_shift_eV": {"initial_state": 1.27, "final_state": -0.09}, "change_eV": {"HSE06": 1.39, "r²SCAN": 1.38, "PBEsol": 1.33}, "parts_of_PBEsol's_change_eV": {"initial_state": 1.47, "final_state": -0.14}}, {"atom": "O125", "which": "2.0 Å from the defect's centre", "place": "3.0 Å into the amorphous Al₂O₃ from interface 1", "bonds_angstrom": {"Al32": 1.813, "Al9": 1.852, "Al8": 1.947}, "bond_angles_degrees": [116, 122, 122], "iao_charge": -0.86, "O 1s shift, eV": {"HSE06": 0.98, "r²SCAN": 0.97, "PBEsol": 0.92}, "parts_of_PBEsol's_shift_eV": {"initial_state": 1.21, "final_state": -0.29}, "change_eV": {"HSE06": 1.4, "r²SCAN": 1.38, "PBEsol": 1.32}, "parts_of_PBEsol's_change_eV": {"initial_state": 1.49, "final_state": -0.17}}, {"atom": "O205", "which": "2.4 Å from the defect's centre", "place": "4.7 Å into the amorphous Al₂O₃ from interface 1", "bonds_angstrom": {"Al47": 1.834, "Al9": 1.835, "Al7": 1.871}, "bond_angles_degrees": [92, 128, 139], "iao_charge": -0.89, "O 1s shift, eV": {"HSE06": 0.62, "r²SCAN": 0.6, "PBEsol": 0.58}, "parts_of_PBEsol's_shift_eV": {"initial_state": 0.78, "final_state": -0.2}, "change_eV": {"HSE06": 1.06, "r²SCAN": 1.04, "PBEsol": 0.98}, "parts_of_PBEsol's_change_eV": {"initial_state": 1.01, "final_state": -0.03}}], "near_atoms_angstrom": {"Al32": [-0.04, 1.69, 0.01], "O177": [-1.57, 1.02, -0.58], "O125": [1.52, 1.05, 0.67], "Al47": [1.32, -1.7, 0.73], "O205": [1.78, -1.23, -0.99], "Al19": [-2.23, -0.52, -1.08], "O129": [0.36, -1.46, 2.23], "O112": [-2.36, -1.09, 0.69], "O200": [-0.1, -2.77, 0.08], "Al9": [2.77, 0.2, -0.41], "O223": [0.47, 2.4, -1.57], "O118": [0.02, 1.3, 2.62], "O60": [-1.07, 2.95, 0.78], "Al49": [-1.66, -2.68, 0.98], "O116": [2.96, -1.02, 1.11], "O92": [-1.7, -0.42, -2.91], "Al8": [1.94, 1.14, 2.57], "O106": [-3.99, -0.19, -1.66]}, "PBEsol's initial-state changes of the near atoms' lines, with no hole, eV": {"Al32 2p": 0.89, "O177 1s": 1.3, "O125 1s": 1.49, "Al47 2p": 1.3, "O205 1s": 1.01, "Al19 2p": 1.74, "O129 1s": 1.28, "O112 1s": 0.97, "O200 1s": 0.94, "Al9 2p": 0.86, "O223 1s": 0.55, "O118 1s": 0.48, "Al49 2p": 0.72, "O116 1s": 0.38, "O92 1s": 1.13, "Al8 2p": 0.88}}, {"charge": "0", "net_spin_moment_mu_B": 0, "Fermi levels at which our DFT code's HSE06 has it lowest of the charges that stayed at the defect, in eV over the valence edge of amorphous Al₂O₃ where that layer comes nearest, in a gap of 5.44 eV": [3.48, 5.44], "place": "3.7 Å into the amorphous Al₂O₃ from interface 1", "new_bonds_angstrom": {"Al19–Al32": 2.54}, "atoms_with_a_hole": [{"atom": "Al19", "which": "1.5 Å from the defect's centre", "place": "4.3 Å into the amorphous Al₂O₃ from interface 1", "bonds_angstrom": {"O92": 1.742, "O177": 1.752, "O112": 1.817, "Al32": 2.544, "Al47": 2.838}, "iao_charge": 0.93, "Al 2p shift, eV": {"HSE06": -1.46, "r²SCAN": -1.5, "PBEsol": -1.34}, "parts_of_PBEsol's_shift_eV": {"initial_state": -0.84, "final_state": -0.5}, "change_eV": {"HSE06": -0.61, "r²SCAN": -0.66, "PBEsol": -0.55}, "parts_of_PBEsol's_change_eV": {"initial_state": -0.05, "final_state": -0.5}, "size_check_eV": 0.01}, {"atom": "O106", "which": "4.5 Å from the defect's centre", "place": "5.3 Å into the amorphous Al₂O₃ from interface 1", "bonds_angstrom": {"Al34": 1.736, "Al15": 1.757, "Al18": 1.855}, "bond_angles_degrees": [102, 117, 140], "iao_charge": -0.9, "O 1s shift, eV": {"HSE06": -0.18, "r²SCAN": -0.17, "PBEsol": -0.17}, "parts_of_PBEsol's_shift_eV": {"initial_state": -0.22, "final_state": 0.05}, "change_eV": {"HSE06": -0.02, "r²SCAN": -0.02, "PBEsol": -0.02}, "parts_of_PBEsol's_change_eV": {"initial_state": -0.03, "final_state": 0.01}, "size_check_eV": -0.01}, {"atom": "O125", "which": "2.5 Å from the defect's centre", "place": "3.1 Å into the amorphous Al₂O₃ from interface 1", "bonds_angstrom": {"Al32": 1.784, "Al9": 1.849, "Al8": 1.878}, "bond_angles_degrees": [107, 109, 113], "iao_charge": -0.89, "O 1s shift, eV": {"HSE06": -0.44, "r²SCAN": -0.44, "PBEsol": -0.42}, "parts_of_PBEsol's_shift_eV": {"initial_state": -0.11, "final_state": -0.31}, "change_eV": {"HSE06": -0.02, "r²SCAN": -0.02, "PBEsol": -0.02}, "parts_of_PBEsol's_change_eV": {"initial_state": 0.16, "final_state": -0.18}, "size_check_eV": 0.02}, {"atom": "O205", "which": "2.4 Å from the defect's centre", "place": "4.7 Å into the amorphous Al₂O₃ from interface 1", "bonds_angstrom": {"Al47": 1.835, "Al7": 1.86, "Al9": 1.864}, "bond_angles_degrees": [94, 132, 132], "iao_charge": -0.88, "O 1s shift, eV": {"HSE06": -0.29, "r²SCAN": -0.31, "PBEsol": -0.27}, "parts_of_PBEsol's_shift_eV": {"initial_state": 0.07, "final_state": -0.34}, "change_eV": {"HSE06": 0.14, "r²SCAN": 0.13, "PBEsol": 0.13}, "parts_of_PBEsol's_change_eV": {"initial_state": 0.3, "final_state": -0.17}, "size_check_eV": -0.01}], "near_atoms_angstrom": {"Al19": [-1.4, -0.28, -0.59], "Al32": [0.2, 1.56, 0.13], "Al47": [0.94, -1.4, 0.57], "O205": [1.86, -1.2, -1.01], "O125": [1.91, 1.54, 0.65], "O112": [-2.37, -1.11, 0.7], "O177": [-2.24, 1.21, -0.94], "O129": [0.35, -1.49, 2.24], "O118": [1.19, 2.47], "O200": [-0.28, -2.77, 0.03], "Al9": [2.79, 0.31, -0.42], "O223": [0.45, 2.32, -1.57], "O92": [-1.61, -0.94, -2.19], "O60": [-1.1, 2.72, 0.76], "O116": [2.72, -0.68, 1.26], "Al8": [2.13, 1.06, 2.45], "O59": [1.24, -3.28], "O106": [-4.17, -0.6, -1.63]}, "PBEsol's initial-state changes of the near atoms' lines, with no hole, eV": {"Al19 2p": -0.05, "Al32 2p": -0.01, "Al47 2p": 0.3, "O205 1s": 0.3, "O125 1s": 0.16, "O112 1s": -0.06, "O177 1s": -0.02, "O129 1s": 0.17, "O118 1s": 0.04, "O200 1s": 0.08, "Al9 2p": 0.02, "O223 1s": -0.06, "O92 1s": -0.06, "O60 1s": -0.11, "O116 1s": -0.03, "Al8 2p": 0.1, "O59 1s": 0.01}}], "agreement_of_the_functionals_on_the_changes": {"margin": 0.1, "all methods": {"on_each_atom's_sign": {"agree": 6, "disagree": 0, "too_close_to_tell": 2}, "on_each_pair's_order": {"agree": 26, "disagree": 0, "too_close_to_tell": 2}}, "r²SCAN against HSE06": {"on_each_atom's_sign": {"agree": 6, "disagree": 0, "too_close_to_tell": 2}, "on_each_pair's_order": {"agree": 26, "disagree": 0, "too_close_to_tell": 2}, "mean_difference": -0.0163, "mean_absolute_difference_as_percent_of_the_mean_size": 2.0, "mean_absolute_difference_in_changes_between_atoms_as_percent_of_their_mean_size": 1.7}, "PBEsol against HSE06": {"on_each_atom's_sign": {"agree": 6, "disagree": 0, "too_close_to_tell": 2}, "on_each_pair's_order": {"agree": 26, "disagree": 0, "too_close_to_tell": 2}, "mean_difference": -0.04, "mean_absolute_difference_as_percent_of_the_mean_size": 6.8, "mean_absolute_difference_in_changes_between_atoms_as_percent_of_their_mean_size": 7.4}}, "median minutes for one hole on 32 CPUs, with each functional starting from the last one's orbitals": {"PBEsol": 2.5, "r²SCAN": 3.1, "HSE06": 12.8}, "run_times": ["single points of the ground state in VASP, in PBEsol, then r²SCAN, then HSE06, 3 runs (234 to 235 atoms): 1,042 to 1,848 s each on 32 vCPUs (AMD EPYC).", "single points with a core hole in VASP, in PBEsol, then r²SCAN, then HSE06, 21 runs (234 to 235 atoms): 729 to 1,622 s each on 32 vCPUs (AMD EPYC, Intel Xeon)."]}